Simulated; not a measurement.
{"formula": "Gd2V2O7", "space_group": "Fd-3m", "property": "magnetic ground state among collinear orders", "method": {"name": "r²SCAN", "program": "dft", "known_error": "On oxides and halides that come out as metals without a U in our tests, it told rightly whether a magnet has a net moment or is an antiferromagnet in 25 of 44, and gave moments to 32 of 38 that have no magnetic order. Its competing phases and elements may have used any of our builds. Put on one zero, their energies agreed within 0.13 meV per atom in nine of ten, but about one magnetic run in fifty ended in another state."}, "notes": ["The moments are spins alone, and a site's is that within a sphere whose radius is about 0.4 of its atom's shortest bond.", "The polarisation is averaged over about 0.1 eV.", "Without a U, r²SCAN can turn an insulating oxide or halide with moments into a metal.", "r²SCAN can give a metal moments that are too large, or that the real one lacks, and can choose the wrong order."], "caution": "Some of these results are doubtful; see the notes after them.", "values": {"magnetic_order": "ferrimagnetic", "kind_of_order_is_decided_in_this_method": true, "net_moment_μB_per_formula_unit": 9.0, "magnetisation_T": 0.82, "site_moments_μB": {"Gd": [6.81, -6.81], "V": 0.84}, "spin_polarisation_at_fermi_level_percent": 100, "whole_band_gap_of_the_insulating_spin_eV": 2.68, "list_of_orders_from_another_structure_or_filling": [{"order": "spins opposed in none of the V–V pairs at 3.56 Å, 2/3 of the Gd–Gd pairs at 3.56 Å and half of the Gd–V pairs at 3.56 Å", "energy_meV_per_magnetic_atom": -47}, {"order": "the ground state's order (spins opposed in none of the V–V pairs at 3.56 Å, half of the Gd–Gd pairs at 3.56 Å and 1/4 of the Gd–V pairs at 3.56 Å)", "energy_meV_per_magnetic_atom": -47}, {"order": "spins opposed in none of the V–V pairs at 3.56 Å, half of the Gd–Gd pairs at 3.56 Å and 3/4 of the Gd–V pairs at 3.56 Å", "energy_meV_per_magnetic_atom": -46}, {"order": "parallel spins", "energy_meV_per_magnetic_atom": 0}, {"order": "Gd opposed to V (spins opposed in none of the V–V pairs at 3.56 Å, none of the Gd–Gd pairs at 3.56 Å and all of the Gd–V pairs at 3.56 Å)", "energy_meV_per_magnetic_atom": 3.6}]}, "structure": {"origin_choice": 2, "cell": {"a": 10.082}, "sites": [["Gd", "16c", 0, 0, 0], ["V", "16d", 0.5, 0.5, 0.5], ["O", "8a", 0.125, 0.125, 0.125], ["O", "48f", 0.4225, 0.125, 0.125]], "relaxed_in": "r²SCAN", "starting_structure": "a calculated one from the Alexandria database"}, "ground_state": {"method": "r²SCAN", "program": "dft", "energy_above_hull_meV_per_atom": 72}, "notes_on_the_results": {"notes": ["By their coarse meshes of k-points, the list's energies can be several meV off.", "Learned potentials relaxed some other structures of this formula and put them higher, and DFT didn't calculate them, so one may still be lower.", "Gd spins are opposed in half of the Gd–Gd pairs at 3.56 Å.", "This is the lowest state found from 23 collinear starts. The list's distances and energies, per Gd or V atom, are from rougher runs with fewer k-points, on the structure to which parallel spins first relaxed. With the two compared states relaxed and with the full k-points, this state lies 18.2 meV per Gd or V atom below parallel spins. The order that is lowest in the list has no final run to set against this one, so the pattern of the opposed spins is in doubt. The list leaves out further states, from −42 up.", "Parallel spins gain 37 meV per Gd or V atom by a distortion that changes the crystal's symmetry, to which an opposed order led, and the comparison allows for that.", "The list is from before parallel spins gained 37 meV per Gd or V atom, so its differences hold much of that gain, and aren't couplings of the spins.", "It is a half-metal, with its gap in the minority spin."]}}